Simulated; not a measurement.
{"formula": "SiC", "space_group": "P6_3mc", "property": "point defect", "of": {"defect": "interstitial Mg"}, "method": {"name": "r²SCAN supercell at one k-point, searched from several starting structures in PBEsol, corrected for its size, and set against HSE06's band edges, with the energies of the states that are stable or nearly so from a larger supercell of 184 atoms", "program": "VASP 6.6.1, with our DFT code for the band edges and the permittivity, and pydefect 0.10.1 for the correction", "known_error": "This sort of defect wasn't checked systematically, but donors' levels deeper than 0.1 eV were 0.4 eV from measured ones on average, and anion vacancies' 0.6 eV; formation energies were 0.5 eV off for Schottky and Frenkel pairs, nearly all in halides, and a like calculation of neutral oxygen vacancies was 0.8 eV off; those tests had no larger supercell."}, "notes": ["Charges from +2 to 0 were calculated, in a supercell of 96 atoms whose images lie 10.1 Å apart. There, at one mean-value k-point, away from Γ, VASP relaxed 14 defect structures with PBEsol, and then, with r²SCAN, the best at each charge that the defect held. A relaxation stops, often at its first step in the second functional, once it is predicted to gain under 4 meV more in the first or 8 meV in the second, and that gain is counted. One that runs out of steps may have up to 50 meV left. The size correction (after Kumagai and Oba) uses a static permittivity of 9.8 to 10.4 by axis.", "Only its likeliest places were calculated, so a lower one may have been missed. Only the nearest neighbours are listed, so longer bonds may be left out. HSE06 often makes so wide a gap too narrow, by a few tenths of an eV or, in the widest, by over 2 eV, so levels may lie further from one edge or both than is given, and one just inside the true gap may be missed. The edges' error also passes into the formation energies of charged states, and of those with a shallow or localised carrier.", "The remaining notes are on the crystal's structure and ground state.", "A crystal with this formula and space group has been made, but this one began from another, predicted structure, and needn't have the same arrangement of atoms.", "The gap in r²SCAN is typically 20 to 30% too narrow, by our tests."], "caution": "Some of these results are doubtful; see the notes after them.", "structure": {"cell": {"a": 3.078, "c": 10.076}, "sites": [["Si", "2a", 0, 0, 0], ["Si", "2b", "1/3", "2/3", 0.2501], ["C", "2a", 0, 0, 0.1874], ["C", "2b", "1/3", "2/3", 0.4381]], "relaxed_in": "r²SCAN", "starting_structure": "a calculated one from the Alexandria database"}, "values": {"host_band_gap_eV": 3.14, "stable_charges": [2, 1, 0], "further_charges_may_be_stable": true, "transition_levels": [{"charges": "+2/+1", "above_valence_band_eV": 2.95, "below_conduction_band_eV": 0.19, "kind": "shallow donor"}, {"charges": "+1/0", "above_valence_band_eV": 3.09, "below_conduction_band_eV": 0.05, "kind": "shallow donor"}], "formation_energy_with_fermi_level_at_valence_band_top_eV": {"+2": 1.99, "+1": 4.94, "0": 8.04}, "formation_energy_with_fermi_level_in_mid_gap_eV": 5.13, "growth_for_these_energies": {"favours_the_defect": "most", "chemical_potentials_from_elements_at_0_K_eV": {"Mg": -0.01}, "in_equilibrium_with": ["elemental C", "solid Mg₂Si from the Materials Project"]}}, "ground_state": {"method": "r²SCAN", "program": "our DFT code", "energy_above_hull_meV_per_atom": 0, "magnetic_order": "none"}, "notes_on_the_results": {"notes": ["Aligned by the mean electrostatic potential, HSE06's valence-band top lies 0.49 eV below r²SCAN's, and its conduction-band bottom 0.04 eV above r²SCAN's, whose gap is 2.61 eV with the supercell's settings. Unless it is said below, a deep level stays put while those edges move, so its depth changes by that edge's shift.", "With r²SCAN, VASP also relaxed the states that are stable or nearly so in a larger supercell, of 184 atoms whose images lie 13.0 Å apart, and corrected them likewise. That changed their energies by −0.06 eV at +2. The results include those changes, while the structures and any other state's energy are the first cell's. Counting from the valence-band top, the first cell alone gave (+2/+1) shallow, about 0.19 eV from the conduction-band bottom by a hydrogen-like model; (+1/0) shallow, about 0.049 eV from the conduction-band bottom by a hydrogen-like model.", "The level (+2/+1) is shallow: no deeper state of its electron was found by a search that began in PBEsol, and a hydrogen-like model with a calculated band mass of 0.35 free-electron masses binds it by roughly 0.19 eV. The level (+1/0) is shallow: no deeper state of its electron was found by a search that began in PBEsol, and a hydrogen-like model with a calculated band mass of 0.35 free-electron masses binds it by roughly 0.049 eV.", "At a charge of +2, it has 6 C at 2.03 to 2.37 Å and 6 Si at 2.24 to 2.48 Å.", "From its element at 0 K, whatever else that would form, it costs 0.01 eV less.", "No run was made at a negative charge, since the search stops where PBEsol shows no level of the defect's own for more electrons, so such a state isn't ruled out.", "The functionals r²SCAN and HSE06 agree that this defect can turn positive (a donor level), and that it is stable at a charge of +2, +1 and 0. A level counts here however deep it is, and needn't dope the crystal. Further charges may be stable in each. Of the levels that can be compared, (+2/+1) differs most: r²SCAN and HSE06 make it shallow by the same hydrogen-like model, and differ by under 1% of the gap. These results aren't independent: the hybrid starts from r²SCAN's structures and spins and tries no other charge, and r²SCAN takes HSE06's band edges. The defect wasn't calculated in DD-RSH-CAM.", "Across a series of dopants between the atoms in this crystal, r²SCAN, HSE06 and DD-RSH-CAM mostly agree on the trend of the levels that all three give as values. Among 19 dopants, 210 pairs of those levels have the same charges and lie at least 5% of the gap apart in some functional, and all three put 181 of these pairs in the same order. That leaves out any level that one of them doesn't settle, on which they may agree less. On whether a dopant can turn positive, negative, both or neither anywhere in the gap, they agree for 19 of the 19 whose stable charges all three give."]}, "run_times": {"this_property": ["Our DFT code, r²SCAN single point (8 atoms, 192 k-points): 10 s on 4 vCPUs (Intel Xeon).", "Our DFT code, HSE06 single point with band energies (8 atoms, 192 k-points, bands at 2 k-points): 10 s on 16 vCPUs (Intel Xeon).", "Our DFT code, r²SCAN single point with band energies (8 atoms, 300 k-points, bands at 4 k-points): 7 s on 4 vCPUs (Intel Xeon).", "Our DFT code, r²SCAN DFPT Γ-point phonons, permittivity and Born charges with their ground state (8 atoms, 192 k-points, further k-points of its own for the field's response): 13 s on 16 vCPUs (Intel Xeon).", "pydefect, finite-size charge corrections, 10 runs: 1 to 3 s each on 4 vCPUs (AMD EPYC), summing to 16 s.", "Its runs, timed or not, include those on the perfect crystal, and any on an element, but not those behind its hull of competing phases."]}}